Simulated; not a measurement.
{"formula": "Ga3AlBr6", "space_group": "Cmc2_1", "property": "electric field gradients and quadrupole couplings", "method": {"name": "r²SCAN+rVV10", "program": "dft", "known_error": "In our tests on 74 crystals, 83 quadrupole couplings of various elements lay typically 10% from the measured ones, and within 25% four times in five, though small ones can be far off."}, "notes": ["The gradients are for atoms at rest. Vzz is the tensor's principal value of largest size. A coupling is the size of eQVzz/h, for the isotope's tabulated quadrupole moment Q (Stone, IAEA, INDC(NDS)-0833, 2021). A site's number counts its element's sites in the structure's order.", "The remaining notes are on the crystal's structure and ground state.", "The gap of a halide in r²SCAN+rVV10 is typically 25 to 35% too narrow, by our tests."], "caution": "Some of these results are doubtful; see the notes after them.", "structure": {"cell": {"a": 11.437, "b": 15.87, "c": 7.035}, "sites": [["Ga", "4a", 0, 0.0853, 0], ["Ga", "8b", 0.18, 0.4162, 0.0773], ["Al", "4a", 0, 0.279, 0.5994], ["Br", "4a", 0, 0.2437, 0.2839], ["Br", "4a", 0, 0.4256, 0.6166], ["Br", "8b", 0.1644, 0.2308, 0.7576], ["Br", "8b", 0.1773, 0.031, 0.2877]], "relaxed_in": "r²SCAN+rVV10", "starting_structure": "a calculated one from the Alexandria database"}, "values": {"sites": {"Ga1": {"Vzz_1e21_V_per_m2": 1.27, "asymmetry": 0.42, "isotope": "69Ga", "quadrupole_coupling_size_MHz": 5.23, "highest_NQR_line_MHz": 2.69}, "Ga2": {"Vzz_1e21_V_per_m2": -4.66, "asymmetry": 0.89, "isotope": "69Ga", "quadrupole_coupling_size_MHz": 19.3, "highest_NQR_line_MHz": 10.8}, "Al": {"Vzz_1e21_V_per_m2": -0.66, "asymmetry": 0.68, "isotope": "27Al", "quadrupole_coupling_size_MHz": 2.35, "highest_NQR_line_MHz": 0.655}, "Br1": {"Vzz_1e21_V_per_m2": 29.3, "asymmetry": 0.14, "Vzz_axis": "towards a neighbouring Al", "isotope": "79Br", "quadrupole_coupling_size_MHz": 219, "highest_NQR_line_MHz": 110}, "Br2": {"Vzz_1e21_V_per_m2": 26.5, "asymmetry": 0.05, "Vzz_axis": "along b (towards a neighbouring Al)", "isotope": "79Br", "quadrupole_coupling_size_MHz": 198, "highest_NQR_line_MHz": 99.0}, "Br3": {"Vzz_1e21_V_per_m2": 25.0, "asymmetry": 0.26, "Vzz_axis": "towards a neighbouring Al", "isotope": "79Br", "quadrupole_coupling_size_MHz": 187, "highest_NQR_line_MHz": 94.3}, "Br4": {"Vzz_1e21_V_per_m2": -11.0, "asymmetry": 0.75, "Vzz_axis": "at 90° to its shortest bond (to Ga)", "isotope": "79Br", "quadrupole_coupling_size_MHz": 82.3, "highest_NQR_line_MHz": 44.9}}}, "ground_state": {"method": "r²SCAN+rVV10", "program": "dft", "energy_above_hull_meV_per_atom": 90, "magnetic_order": "none"}, "notes_on_the_results": {"notes": ["By Löwdin's projections, Br1's p orbital along the axis of Vzz holds 1.60 electrons, and the two across it 1.87 each on average; Br2's p orbital along the axis of Vzz holds 1.60 electrons, and the two across it 1.87 each on average; Br3's p orbital along the axis of Vzz holds 1.62 electrons, and the two across it 1.85 each on average. These counts move charge from anions to cations, so they compare only between sites with like neighbours, and to about 0.03 electron. In our tests such counts followed large changes of a gradient, but not always those of about 10%.", "Where the asymmetry is near 1, Vzz's sign and axis say little.", "The remaining notes are on the crystal's structure and ground state.", "The crystal's relaxation moved far from the starting structure."]}, "run_times": {"this_property": ["r²SCAN+rVV10 single point with electric field gradients (20 atoms, 72 k-points): 27 s on 16 vCPUs (Intel Xeon).", "r²SCAN+rVV10 single point (20 atoms, 72 k-points): 27 s on 16 vCPUs (Intel Xeon).", "Together these used 14 vCPU-minutes."]}}